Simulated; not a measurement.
{"formula": "Rb2MnI4", "space_group": "P2_1/m", "property": "electric field gradients and quadrupole couplings", "method": {"name": "r²SCAN+U+rVV10 (U = 1.7 eV on Mn)", "program": "dft", "known_error": "In our tests on 74 crystals, none a known magnet or with a U, 83 quadrupole couplings lay typically 10% from the measured ones, but small ones can be far off, and in four salts with nearly degenerate d orbitals Fe's Mössbauer splittings were mostly 1.6 to 3 times too large."}, "notes": ["The gradients are for atoms at rest. Vzz is the tensor's principal value of largest size. A coupling is the size of eQVzz/h, for the isotope's tabulated quadrupole moment Q (Stone, IAEA, INDC(NDS)-0833, 2021). A site's number counts its element's sites in the structure's order.", "Spin–orbit coupling is left out, which can move the gradients at and beside I. In our tests it moved some heavy elements' by next to nothing, and Bi's in Bi₂Se₃ by over half.", "The gradients are those of the magnetic state, whose order, uneven filling of the orbitals or slight distortion can give a site a gradient or an asymmetry that the structure's symmetry forbids. Where it makes a site's atoms differ, the largest is given. An NQR line leaves out the hyperfine field of that order, which would split it.", "The remaining notes are on the crystal's structure and ground state.", "In our tests on five chlorides and bromides, the gap in r²SCAN with a U was up to 1.5 eV too narrow.", "With spin–orbit coupling a gap in r²SCAN+U+rVV10 is usually too narrow, so it needn't be nearer the real one than the gap without.", "r²SCAN+U+rVV10 can choose the wrong magnetic order, or give one to a crystal that really has none."], "caution": "Some of these results are doubtful; see the notes after them.", "values": {"sites": {"Rb1": {"Vzz_1e21_V_per_m2": -2.19, "asymmetry": 0.39, "isotope": "87Rb", "quadrupole_coupling_size_MHz": 7.07, "highest_NQR_line_MHz": 3.62}, "Rb2": {"Vzz_1e21_V_per_m2": -1.18, "asymmetry": 0.1, "isotope": "87Rb", "quadrupole_coupling_size_MHz": 3.81, "highest_NQR_line_MHz": 1.91}, "Mn": {"Vzz_1e21_V_per_m2": 0.59, "asymmetry": 0.95, "isotope": "55Mn", "quadrupole_coupling_size_MHz": 4.68, "highest_NQR_line_MHz": 1.25}, "I1": {"Vzz_1e21_V_per_m2": 23.0, "asymmetry": 0.23, "Vzz_axis": "towards a neighbouring Mn", "isotope": "127I", "quadrupole_coupling_size_MHz": 383, "highest_NQR_line_MHz": 114}, "I2": {"Vzz_1e21_V_per_m2": 22.1, "asymmetry": 0.07, "Vzz_axis": "towards a neighbouring Mn", "isotope": "127I", "quadrupole_coupling_size_MHz": 367, "highest_NQR_line_MHz": 110}, "I3": {"Vzz_1e21_V_per_m2": 17.0, "asymmetry": 0.12, "Vzz_axis": "towards a neighbouring Mn", "isotope": "127I", "quadrupole_coupling_size_MHz": 283, "highest_NQR_line_MHz": 84.6}}}, "structure": {"cell": {"a": 7.817, "b": 8.126, "c": 10.185, "beta": 109.27}, "sites": [["Rb", "2e", 0.2058, 0.25, 0.0443], ["Rb", "2e", 0.2755, 0.25, 0.577], ["Mn", "2e", 0.7873, 0.25, 0.2076], ["I", "2e", 0.5785, 0.25, 0.3717], ["I", "2e", 0.6104, 0.25, 0.9291], ["I", "4f", 0.02, 0.5075, 0.2713]], "relaxed_in": "r²SCAN+U+rVV10 (U = 1.7 eV on Mn)", "starting_structure": "a calculated one, made by putting other elements into a structure from the Materials Project or the Crystallography Open Database and relaxing it with the learned potential PET-OMat"}, "ground_state": {"method": "r²SCAN+U+rVV10", "program": "dft", "energy_above_hull_meV_per_atom": 0, "magnetic_order": "antiferromagnetic"}, "notes_on_the_results": {"notes": ["By Löwdin's projections, I1's p orbital along the axis of Vzz holds 1.79 electrons, and the two across it 1.93 each on average; I2's p orbital along the axis of Vzz holds 1.79 electrons, and the two across it 1.93 each on average; I3's p orbital along the axis of Vzz holds 1.80 electrons, and the two across it 1.92 each on average. These counts move charge from anions to cations, so they compare only between sites with like neighbours, and to about 0.03 electron. In our tests an imbalance of under 0.2 electron followed the gradient poorly.", "Where the asymmetry is near 1, Vzz's sign and axis say little.", "The remaining notes are on the crystal's structure and ground state.", "The ground state's band edges weren't searched for again with spin–orbit coupling, so its gap with that may be too wide."]}, "run_times": {"this_property": ["r²SCAN+U+rVV10 single point with electric field gradients (28 atoms, 36 k-points, spin-polarised): 51 s on 16 vCPUs (AMD EPYC).", "r²SCAN+U+rVV10 single point (28 atoms, 36 k-points, spin-polarised): 2.0 min on 16 vCPUs (Intel Xeon).", "Together these used 46 vCPU-minutes."]}}